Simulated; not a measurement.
{"formula": "La3Rh2In3", "space_group": "C2/m", "property": "relaxed structure and formation energy", "method": {"name": "r²SCAN", "program": "dft", "known_error": "On alloys and other crystals with few anions or none in our tests, it missed measured formation enthalpies by 0.05 eV per atom and volumes by 1.5% on average. Its competing phases and elements may have used one too. Put on one zero, their energies agreed within 0.13 meV per atom in nine of ten, but about one magnetic run in fifty ended in another state."}, "notes": ["A learned potential took the relaxation's first steps, and DFT finished it. No distortion of lower symmetry was looked for, except any that an order of spins or orbitals brings, so the crystal may be unstable against one.", "The hull is built from a list of measured and predicted phases of these elements, in the same method. Most of those were relaxed by a learned potential and then loosely by DFT, which in a few left the potential's cell as it was.", "In our tests the cohesive energies of 22 transition metals missed by 0.4 eV per atom on average, and a compound carries its elements' errors in proportion.", "The states at the Fermi level are averaged over about 0.1 eV.", "A label such as La1 counts that element's sites, in the structure's order.", "The formation energy is relative to double hcp La, fcc Rh and tetragonal In.", "Our list of phases has no other structure of this formula, so none was compared."], "structure": {"cell": {"a": 16.861, "b": 4.851, "c": 5.175, "beta": 99.12}, "sites": [["La", "2a", 0, 0, 0], ["La", "4i", 0.1671, 0, 0.577], ["Rh", "4i", 0.2105, 0, 0.1069], ["In", "2d", 0, 0.5, 0.5], ["In", "4i", 0.3626, 0, 0.9492]], "relaxed_in": "r²SCAN", "before_relaxation": {"source": "a calculated one from the Open Quantum Materials Database", "space_group": "C2/m", "cell": {"a": 16.8, "b": 4.857, "c": 5.197, "beta": 99.1}, "sites": [["La", "2a", 0, 0, 0], ["La", "4i", 0.1671, 0, 0.5815], ["Rh", "4i", 0.2119, 0, 0.1119], ["In", "2d", 0, 0.5, 0.5], ["In", "4i", 0.3642, 0, 0.9428]]}}, "values": {"formation_energy_eV_per_atom": -0.792, "energy_above_hull_meV_per_atom": 0, "cohesive_energy_eV_per_atom": 4.53, "band_gap_eV": 0.0, "states_at_fermi_level_per_eV_per_atom": 0.49, "unenhanced_sommerfeld_coefficient_mJ_per_K2_per_mol_of_atoms": 1.16, "density_g_per_cm3": 7.68, "volume_Å3_per_atom": 26.12, "magnetic_order": "none", "dimensions_of_bonding": 3, "is_polar": false, "nearest_neighbours_Å": {"La–Rh": 2.65, "Rh–In": 2.72, "La–In": 3.34, "In–In": 3.38}, "neighbours": {"La1": "8 In (4 at 3.34 and 4 at 3.55 Å), 2 Rh at 3.50 Å and 4 La (2 at 3.77 and 2 at 3.83 Å)", "La2": "4 Rh (1 at 2.65, 1 at 2.72 and 2 at 3.43 Å, the nearest two 149° apart), 7 In at 3.54 to 3.69 Å and 4 La (1 at 3.77, 1 at 3.83 and 2 at 3.88 Å)", "Rh": "5 La (2 at 2.65 to 2.72 and 3 at 3.43 to 3.50 Å), 3 In (2 at 2.72 and 1 at 2.81 Å) and 2 Rh at 3.06 Å", "In1": "4 In (2 at 3.38 and 2 at 3.53 Å) and 8 La (4 at 3.55 and 4 at 3.69 Å) [cuboctahedron]", "In2": "3 Rh (2 at 2.72 and 1 at 2.81 Å), 7 La at 3.34 to 3.62 Å and 2 In at 3.38 and 3.53 Å"}, "lowest_mixture_of_other_formulas": [{"formula": "LaRhIn", "space_group": "Pnma", "share_of_atoms": 0.542, "formation_energy_eV_per_atom": -0.824, "structure_is_by_analogy": true}, {"formula": "La11Rh4In9", "space_group": "Cmmm", "share_of_atoms": 0.333, "formation_energy_eV_per_atom": -0.757, "structure_is_from": "Alexandria"}, {"formula": "La3RhIn5", "space_group": "P-62m", "share_of_atoms": 0.125, "formation_energy_eV_per_atom": -0.735, "structure_is_from": "Alexandria"}], "energy_above_that_mixture_meV_per_atom": -2}, "notes_on_the_results": {"notes": ["The relaxed crystal is itself among the listed phases, one from OQMD.", "No lower state came from starting with parallel spins."]}, "run_times": {"relaxation_and_ground_state": ["The learned potential PET-MAD, first guess at the structure, which DFT may not use (8 atoms): 14 s on 4 vCPUs (AMD EPYC).", "r²SCAN single point, 5 runs (8 atoms): from 10 s (189 k-points, spin-polarised, light settings) to 23 s (420 k-points) on 4 vCPUs, summing to 81 s.", "r²SCAN relaxation (8 atoms, 192 k-points, 6 steps): 68 s on 4 vCPUs (Intel Xeon Platinum 8259CL).", "r²SCAN single point with band energies (8 atoms, 240 k-points, bands at 311 k-points): 70 s on 4 vCPUs (Intel Xeon Platinum 8259CL).", "Together these used 16 vCPU-minutes."]}}